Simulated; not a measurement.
{"formula": "SrAu9Bi2", "space_group": "R-3m", "property": "orbital make-up of the electronic states", "method": {"name": "r²SCAN, with Löwdin's projections of the states", "program": "our DFT code", "known_error": "In our tests on 61 crystals, our DFT code and VASP agreed within 0.05 eV on a centre and 1 point on a share nine times in ten, but another choice of orbitals often changes a share by 10 to 60% of itself, and typically moves a centre by 0.1 eV, or by 0.3 for an early metal's d and 0.7 for a metal's p."}, "notes": ["Our DFT code projects the states on free atoms' orbitals, made orthogonal by Löwdin's method, and our own script averages over energy, so counts and shares are approximate.", "A shell's centre is the mean energy of the middle 80% of its filled states, over all its element's atoms, and its marks are the means around their 10% and 90% points. Its count includes its share of the bonds, so a formally empty shell has one too.", "Energies are from the Fermi level, and states are counted down to −12 eV, or −17 for Bi 6s and Bi 6p. A shell may have gaps between its marks, so its centre is a mean and needn't be a level. Weight in a distant band can pull a mark far out, and the centre too.", "Densities of states are of both spins, and are converged to about 5%, except beside narrow peaks and in dips. Those at the Fermi level are averaged over about 0.1 eV, so beside a steep edge they take in its tail.", "The empty d shell of Sr is projected on for the shares, and not for the counts.", "The d shell of Sr is wide enough to take in part of the neighbours' states, so its weight at the Fermi level can be too high.", "These states are calculated without spin–orbit coupling, which would split Au 5d and Bi 6p."], "caution": "Some of these results are doubtful; see the notes after them.", "structure": {"cell": {"a": 5.667, "c": 27.77}, "sites": [["Sr", "3a", 0, 0, 0], ["Au", "3b", 0, 0, 0.5], ["Au", "6c", 0, 0, 0.3334], ["Au", "18h", 0.1655, 0.8345, 0.2504], ["Bi", "6c", 0, 0, 0.1492]], "relaxed_in": "r²SCAN", "starting_structure": "a calculated one from the Alexandria database"}, "values": {"filled_shells": {"Au 5d": {"electrons_per_atom": 9.8, "centre_eV": -4.4, "lower_mark_eV": -6.1, "upper_mark_eV": -2.6}, "Bi 6s": {"electrons_per_atom": 2.0, "centre_eV": -10.85, "lower_mark_eV": -12.4, "upper_mark_eV": -4.6}, "Bi 6p": {"electrons_per_atom": 3.3, "centre_eV": -3.1, "lower_mark_eV": -6.8, "upper_mark_eV": -0.5}}, "states_at_the_fermi_level_per_eV_per_atom": 0.36, "mean_states_per_eV_per_atom_in_ranges_from_the_fermi_level": {"−1.5 to 0 eV": 0.34, "−0.3 to 0 eV": 0.32, "0 to 0.3 eV": 0.32, "0 to 1.5 eV": 0.31}, "shares_at_the_fermi_level_percent": {"Bi 6p": 31, "Au 5d": 18, "Sr 4d": 9, "Bi 6s": 1, "the rest": 41}, "states_at_the_fermi_level_per_eV_per_atom_of_its_element": {"Sr 4d": 0.41, "Au 5d": 0.085, "Bi 6s": 0.032, "Bi 6p": 0.66}}, "ground_state": {"method": "r²SCAN", "program": "our DFT code", "energy_above_hull_meV_per_atom": 16, "magnetic_order": "none"}, "notes_on_the_results": {"notes": ["Within 1.5 eV of the Fermi level the density of states, per eV and atom and averaged over about 0.1 eV, is highest (0.61) at the lower end of that range. Within 1.5 eV of the Fermi level it is lowest (0.23) at the upper end of that range.", "The rest of the states lies in shells that aren't named, such as most elements' outer s, or in no orbital, as between the atoms. At the Fermi level it is so large that the named shells are a poor description. Most metals' empty p shells aren't projected on, so their neighbours' counts and shares take in part of that weight."]}, "run_times": {"this_property": ["Our DFT code, r²SCAN single point with density of states, 2 runs (12 atoms, 8×8×8 k-mesh, 14×14×14 k-mesh for the density of states): 50 to 57 s each on 16 vCPUs (AMD EPYC).", "Of these, the runs added for the analysis of the shells (methods run: r²SCAN) used 13 vCPU-minutes.", "Of these, the runs added for the analysis of the Fermi level (methods run: r²SCAN) used 15 vCPU-minutes.", "A calculation may also rest on runs that weren't added for it."]}}